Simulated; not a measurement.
{"formula": "Ca3Sn2Si4O14", "space_group": "C2/c", "property": "electric field gradients and quadrupole couplings", "method": {"name": "r²SCAN", "program": "dft", "known_error": "In our tests on 74 crystals, 83 quadrupole couplings of various elements lay typically 10% from the measured ones, and within 25% four times in five, though small ones can be far off."}, "notes": ["The gradients are for atoms at rest. Vzz is the tensor's principal value of largest size. A coupling is the size of eQVzz/h, for the isotope's tabulated quadrupole moment Q (Stone, IAEA, INDC(NDS)-0833, 2021). A site's number counts its element's sites in the structure's order.", "Spin–orbit coupling is left out, which can move the gradients at and beside Sn. In our tests it moved some heavy elements' by next to nothing, and Bi's in Bi₂Se₃ by over half.", "The remaining notes are on the crystal's structure and ground state.", "The gap in r²SCAN is typically 20 to 30% too narrow, by our tests."], "caution": "Some of these results are doubtful; see the notes after them.", "structure": {"cell": {"a": 16.201, "b": 7.457, "c": 11.415, "beta": 119.66}, "sites": [["Ca", "4e", 0, 0.3343, 0.25], ["Ca", "8f", 0.2357, 0.0171, 0.5068], ["Sn", "4a", 0, 0, 0], ["Sn", "4e", 0, 0.8069, 0.25], ["Si", "8f", 0.1262, 0.3859, 0.0812], ["Si", "8f", 0.1947, 0.2664, 0.7078], ["O", "8f", 0.0495, 0.253, 0.0849], ["O", "8f", 0.071, 0.0065, 0.397], ["O", "8f", 0.1057, 0.4835, 0.9453], ["O", "8f", 0.1125, 0.1174, 0.6701], ["O", "8f", 0.1518, 0.468, 0.705], ["O", "8f", 0.2287, 0.2709, 0.128], ["O", "8f", 0.2498, 0.2641, 0.6254]], "relaxed_in": "r²SCAN", "starting_structure": "a calculated one from the Materials Project"}, "values": {"sites": {"Ca1": {"Vzz_1e21_V_per_m2": -4.16, "asymmetry": 0.45, "isotope": "43Ca", "quadrupole_coupling_size_MHz": 4.11, "highest_NQR_line_MHz": 0.861}, "Ca2": {"Vzz_1e21_V_per_m2": 3.14, "asymmetry": 0.81, "isotope": "43Ca", "quadrupole_coupling_size_MHz": 3.1, "highest_NQR_line_MHz": 0.618}, "Sn1": {"Vzz_1e21_V_per_m2": -15.3, "asymmetry": 0.15}, "Sn2": {"Vzz_1e21_V_per_m2": -28.1, "asymmetry": 0.9}, "Si1": {"Vzz_1e21_V_per_m2": -4.61, "asymmetry": 0.64}, "Si2": {"Vzz_1e21_V_per_m2": -3.44, "asymmetry": 0.53}, "O1": {"Vzz_1e21_V_per_m2": 6.46, "asymmetry": 0.83, "Vzz_axis": "at 24° to its shortest bond (to Si)", "isotope": "17O", "quadrupole_coupling_size_MHz": 4.0, "highest_NQR_line_MHz": 1.09}, "O2": {"Vzz_1e21_V_per_m2": -5.6, "asymmetry": 0.97, "isotope": "17O", "quadrupole_coupling_size_MHz": 3.47, "highest_NQR_line_MHz": 0.921}, "O3": {"Vzz_1e21_V_per_m2": 5.24, "asymmetry": 0.17, "Vzz_axis": "towards a neighbouring Si", "isotope": "17O", "quadrupole_coupling_size_MHz": 3.24, "highest_NQR_line_MHz": 0.967}, "O4": {"Vzz_1e21_V_per_m2": 6.57, "asymmetry": 0.71, "Vzz_axis": "at 18° to its shortest bond (to Si)", "isotope": "17O", "quadrupole_coupling_size_MHz": 4.07, "highest_NQR_line_MHz": 1.13}, "O5": {"Vzz_1e21_V_per_m2": 7.22, "asymmetry": 0.51, "Vzz_axis": "at 32° to its shortest bond (to Si)", "isotope": "17O", "quadrupole_coupling_size_MHz": 4.47, "highest_NQR_line_MHz": 1.28}, "O6": {"Vzz_1e21_V_per_m2": 6.4, "asymmetry": 0.72, "Vzz_axis": "at 33° to its shortest bond (to Si)", "isotope": "17O", "quadrupole_coupling_size_MHz": 3.96, "highest_NQR_line_MHz": 1.1}, "O7": {"Vzz_1e21_V_per_m2": 4.82, "asymmetry": 0.29, "Vzz_axis": "towards a neighbouring Si", "isotope": "17O", "quadrupole_coupling_size_MHz": 2.99, "highest_NQR_line_MHz": 0.881}}}, "ground_state": {"method": "r²SCAN", "program": "dft", "energy_above_hull_meV_per_atom": 75, "magnetic_order": "none"}, "notes_on_the_results": {"notes": ["By Löwdin's projections, O1's p orbital along the axis of Vzz holds 1.60 electrons, and the two across it 1.78 each on average; O4's p orbital along the axis of Vzz holds 1.60 electrons, and the two across it 1.77 each on average; O5's p orbital along the axis of Vzz holds 1.59 electrons, and the two across it 1.79 each on average. These counts move charge from anions to cations, so they compare only between sites with like neighbours, and to about 0.03 electron. In our tests an imbalance of under 0.2 electron followed the gradient poorly.", "Where the asymmetry is near 1, Vzz's sign and axis say little.", "The remaining notes are on the crystal's structure and ground state.", "Learned potentials relaxed some other structures of this formula and put them higher, and DFT didn't calculate them, so one may still be lower."]}, "run_times": {"this_property": ["r²SCAN single point with electric field gradients (46 atoms, 72 k-points): 38 s on 16 vCPUs (Intel Xeon).", "r²SCAN single point (46 atoms, 72 k-points): 19 s on 16 vCPUs (AMD EPYC).", "Together these used 15 vCPU-minutes."]}}